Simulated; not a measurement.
{"formula": "Zr2AgAl2", "space_group": "P4/mbm", "property": "relaxed structure and formation energy", "method": {"name": "r²SCAN", "program": "dft", "known_error": "On alloys and other crystals with few anions or none in our tests, it missed measured formation enthalpies by 0.05 eV per atom and volumes by 1.5% on average. Its competing phases and elements may have used any of our builds. Put on one zero, their energies agreed within 0.13 meV per atom in nine of ten, but about one magnetic run in fifty ended in another state."}, "notes": ["A learned potential took the relaxation's first steps, and DFT finished it. No distortion of lower symmetry was looked for, except any that an order of spins or orbitals brings, so the crystal may be unstable against one.", "The hull is built from a list of measured and predicted phases of these elements, in the same method. Most of those were relaxed by a learned potential and then loosely by DFT, which in a few left the potential's cell as it was.", "In our tests the cohesive energies of 22 transition metals missed by 0.4 eV per atom on average, and a compound carries its elements' errors in proportion.", "The states at the Fermi level are averaged over about 0.1 eV.", "The formation energy is relative to ω-Zr (lower in r²SCAN than its usual form), fcc Ag and fcc Al.", "Our list of phases has no other structure of this formula, so none was compared."], "structure": {"cell": {"a": 6.659, "c": 4.305}, "sites": [["Zr", "4g", 0.1639, 0.6639, 0], ["Ag", "2b", 0, 0, 0.5], ["Al", "4h", 0.3629, 0.8629, 0.5]], "relaxed_in": "r²SCAN", "before_relaxation": {"source": "a calculated one from the Alexandria database", "space_group": "P4/mbm", "cell": {"a": 6.704, "c": 4.3}, "sites": [["Zr", "4g", 0.1638, 0.6638, 0], ["Ag", "2b", 0, 0, 0.5], ["Al", "4h", 0.3632, 0.8632, 0.5]]}}, "values": {"formation_energy_eV_per_atom": -0.4, "energy_above_hull_meV_per_atom": 43, "cohesive_energy_eV_per_atom": 4.69, "band_gap_eV": 0.0, "states_at_fermi_level_per_eV_per_atom": 0.33, "unenhanced_sommerfeld_coefficient_mJ_per_K2_per_mol_of_atoms": 0.79, "density_g_per_cm3": 5.99, "volume_Å3_per_atom": 19.09, "magnetic_order": "none", "dimensions_of_bonding": 3, "is_polar": false, "nearest_neighbours_Å": {"Ag–Al": 2.58, "Al–Al": 2.58, "Zr–Al": 2.85}, "neighbours": {"Zr": "6 Al (2 at 2.85 and 4 at 2.95 Å), 5 Zr (1 at 3.09 and 4 at 3.52 Å) and 4 Ag at 3.29 Å", "Ag": "4 Al at 2.58 Å and 8 Zr at 3.29 Å [cuboctahedron]", "Al": "1 Al at 2.58 Å, 2 Ag at 2.58 Å and 6 Zr (2 at 2.85 and 4 at 2.95 Å)"}, "lowest_mixture_of_other_formulas": [{"formula": "Zr4Al3", "space_group": "P6/mmm", "share_of_atoms": 0.467, "formation_energy_eV_per_atom": -0.512, "structure_is_from": "the Materials Project"}, {"formula": "Zr2AgAl3", "space_group": "P6_3/mmc", "share_of_atoms": 0.4, "formation_energy_eV_per_atom": -0.51, "structure_is_from": "our own calculations"}, {"formula": "Ag", "share_of_atoms": 0.133}], "energy_above_that_mixture_meV_per_atom": 43}, "notes_on_the_results": {"notes": ["The relaxed crystal is itself among the listed phases, one from Alexandria.", "No lower state came from starting with parallel spins."]}, "run_times": {"relaxation_and_ground_state": ["The learned potential PET-MAD, first guess at the structure, which DFT may not use (10 atoms): 13 s on 4 vCPUs (AMD EPYC).", "r²SCAN single point, 5 runs (10 atoms): from 7 s (160 k-points, light settings) to 17 s (448 k-points) on 4 vCPUs (AMD EPYC), summing to 64 s.", "r²SCAN relaxation (10 atoms, 192 k-points, 5 steps): 21 s on 4 vCPUs (AMD EPYC).", "r²SCAN single point with band energies (10 atoms, 216 k-points, bands at 138 k-points): 10 s on 16 vCPUs (AMD EPYC).", "Together these used 9.2 vCPU-minutes."]}}